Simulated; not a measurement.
{"formula": "BaV2O6·H2O", "space_group": "P2_12_12_1", "property": "the elastic constants, and the bulk, shear and Young's moduli", "method": {"name": "small strains, starting from the crystal as relaxed in PBE", "program": "our DFT code", "run_in": "PBE", "as_run": ["Our DFT code strained the relaxed crystal, in PBE."], "by_quantity": ["bulk modulus: PBE, Hill's mean"], "in_general": "The cell is strained slightly along each independent direction, its atoms are relaxed, and the elastic constants are read from the stresses, in the ground state's own method and magnetic order. The moduli are Hill's means for a dense polycrystal at 0 K. They say how a perfect crystal gives at first, and nothing of when it yields or breaks. Our DFT code, VASP or ABINIT gives the forces and stresses, and our own scripts fit the constants to them. Outside our DFT code they also relax the atoms, and they correct VASP's stress for its cutoff."}, "notes": ["Our DFT code strained the relaxed crystal, in PBE."], "values": {"bulk_modulus_in_GPa": 23, "shear_modulus_in_GPa": 15, "Young's_modulus_in_GPa": 36}, "structure": {"cell": {"a": 7.456, "b": 9.079, "c": 10.279}, "sites": [["Ba", "4a", 0.2217, 0.1158, 0.4708], ["V", "4a", 0.0216, 0.7776, 0.6762], ["V", "4a", 0.2028, 0.5056, 0.4842], ["O", "4a", -0.0011, 0.242, 0.6662], ["O", "4a", 0.0538, 0.6058, 0.59], ["O", "4a", 0.0724, 0.3906, 0.3985], ["O", "4a", 0.0919, 0.8731, 0.342], ["O", "4a", 0.1555, 0.5998, 0.0644], ["O", "4a", 0.1824, 0.367, 0.8798], ["O", "4a", 0.1944, 0.8887, 0.6592], ["H", "4a", 0.0238, 0.8822, 0.2601], ["H", "4a", 0.1519, 0.7772, 0.339]], "relaxed_in": "PBE", "starting_structure": "one from the Crystallography Open Database (Avtamonova et al., Izvestiya Akademii Nauk SSSR, Neorganicheskie Materialy, 1988), to which we added H by geometry"}, "notes_on_the_results": {"notes": ["Elastic constants in GPa (atoms relaxed under strains of about 1%, x along a and y in the plane of a and b): C₁₁ = 51.3, C₁₂ = 19.5, C₁₃ = 13.9, C₂₂ = 61.5, C₂₃ = 12.1, C₃₃ = 23.0, C₄₄ = 10.4, C₅₅ = 15.0, C₆₆ = 22.4.", "A polycrystal, by Hill's mean: bulk modulus 22.7 GPa, shear modulus 14.5 GPa, Young's modulus 35.9 GPa, Poisson's ratio 0.24."]}, "run_times": {"this_calculation": ["Our DFT code, PBE relaxation in a fixed cell for the elastic constants, 7 runs (48 atoms, 36 k-points): from 53 s (4 steps) to 2.1 min (7 steps) on 16 vCPUs, summing to 9.3 min."]}}